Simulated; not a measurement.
{"formula": "In2HfO5", "space_group": "Pnma", "property": "spin–orbit splittings at the band edges", "method": {"name": "r²SCAN with spin–orbit coupling", "program": "dft", "known_error": "In our tests on 11 semiconductors with no atom heavier than tellurium, r²SCAN's split-off energies were typically 5% under the measured ones (in Carrier and Wei, arXiv:cond-mat/0403409), while its gaps are usually too narrow, and its spin splittings have had only one test against measurement (Sakano et al., arXiv:1205.3005)."}, "notes": ["The bands, and so the gap, were made self-consistent with spin–orbit coupling, with no atom moved.", "The crystal has an inversion, which with time reversal keeps every level twofold, so no band's spins are split.", "Coordinates of k are in the reciprocal axes of the conventional cell.", "The remaining notes are on the crystal's structure and ground state.", "The gap of an oxide of Zn, Cd, In or tetravalent Sn in r²SCAN is often half the real one."], "values": {"r²SCAN_gap_without_the_coupling_eV": 2.2, "r²SCAN_gap_with_the_coupling_eV": 2.2, "valence_top_at": "near k = (0.5, 0.28, 0.5)", "conduction_bottom_at": "Γ", "valence_spin_splitting_meV": 0, "valence_spin_splitting_coefficient_α_eV_Å": 0, "conduction_spin_splitting_meV": 0, "conduction_spin_splitting_coefficient_α_eV_Å": 0}, "structure": {"cell": {"a": 7.367, "b": 3.629, "c": 15.323}, "sites": [["In", "4c", 0.0967, 0.25, 0.0859], ["In", "4c", 0.1698, 0.25, 0.7408], ["Hf", "4c", 0.1123, 0.25, 0.4231], ["O", "4c", 0.2643, 0.25, 0.3173], ["O", "4c", 0.3576, 0.25, 0.5012], ["O", "4c", 0.3711, 0.25, 0.15], ["O", "4c", 0.408, 0.25, 0.9668], ["O", "4c", 0.4316, 0.25, 0.6787]], "relaxed_in": "r²SCAN", "starting_structure": "a calculated one from the Alexandria database"}, "ground_state": {"method": "r²SCAN", "program": "dft", "energy_above_hull_meV_per_atom": 109, "magnetic_order": "none"}, "notes_on_the_results": {"notes": ["Without the coupling, neither edge is a threefold level that lies clear of the other bands, so no split-off energy is given."]}, "run_times": {"this_property": ["r²SCAN+SOC single point with band energies (32 atoms, 30 k-points, with a search for the band edges over many further k-points): 42 s on 16 vCPUs (AMD EPYC)."]}}